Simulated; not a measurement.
{"formula": "Sr3Re2O9", "space_group": "R-3m", "property": "plasma frequency and Fermi velocity", "method": {"name": "r²SCAN", "program": "The DFT code and BoltzTraP2 26.3.1", "known_error": "In our tests on 28 metals, its plasma frequencies missed the measured ones by 13% in the median and were mostly too high, most of all in the magnets Fe and FeSn, at 1.7 and 2.6 times the measured."}, "notes": ["BoltzTraP2 interpolated the bands from 396 irreducible k-points. The sums over the Fermi surface are at 300 K, without spin–orbit coupling. The plasma frequency is Drude's, unscreened. All electrons are taken to have one mean free path λ, which isn't calculated. Correlations that make electrons heavier are left out."], "values": {"plasma_frequency_eV": 2.39, "rms_fermi_velocity_1e5_m_per_s": 2.92, "resistivity_times_mean_free_path_1e-16_ohm_m2": 25.6, "lowest_plasma_frequency_eV": 0.84, "highest_plasma_frequency_eV": 2.87, "resistivity_times_mean_free_path_along_best_axis_1e-16_ohm_m2": 17.9, "resistivity_times_mean_free_path_along_worst_axis_1e-16_ohm_m2": 182}, "structure": {"cell": {"a": 5.522, "c": 20.062}, "sites": [["Sr", "3a", 0, 0, 0], ["Sr", "6c", 0, 0, 0.2084], ["Re", "6c", 0, 0, 0.3936], ["O", "9e", 0.5, 0, 0], ["O", "18h", 0.1643, 0.8357, 0.5598]], "relaxed_in": "r²SCAN", "starting_structure": "a calculated one, made by putting other elements into a structure from the Materials Project or the Crystallography Open Database and relaxing it with the learned potential PET-OMat"}, "ground_state": {"method": "r²SCAN", "program": "dft", "energy_above_hull_meV_per_atom": 7, "magnetic_order": "none"}, "notes_on_the_results": {"notes": ["The plasma frequency is 2.87 eV in the ab plane and 0.84 along c, with a root mean square of 2.39. On their own k-mesh, these sums have 0.32 states per eV and atom at the Fermi level.", "The resistivity times λ is 17.9 × 10⁻¹⁶ Ω m² in the ab plane and 182 along c, with a harmonic mean of 25.6."]}, "run_times": {"this_property": ["r²SCAN single point with band energies, 5 runs (14 atoms, 245 k-points): from 7 s (bands at 58 k-points) to 21 s (bands at 320 k-points) on 16 vCPUs (Intel Xeon), summing to 82 s.", "BoltzTraP2, band interpolation and Boltzmann transport, 3 runs (14 atoms, 3 bands): from 2 s (58 irreducible k-points) to 3 s (396 irreducible k-points) on 4 vCPUs (AMD EPYC), summing to 7 s.", "Together these used 22 vCPU-minutes."]}}